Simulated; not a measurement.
{"formula": "La2Y", "space_group": "Pnma", "property": "orbital make-up of the electronic states", "method": {"name": "r²SCAN, with Löwdin's projections of the states", "program": "our DFT code", "known_error": "In our tests on 61 crystals, our DFT code and VASP agreed within 0.05 eV on a centre and 1 point on a share nine times in ten, but another choice of orbitals often changes a share by 10 to 60% of itself, and typically moves a centre by 0.1 eV, or by 0.3 for an early metal's d and 0.7 for a metal's p."}, "notes": ["Our DFT code projects the states on free atoms' orbitals, made orthogonal by Löwdin's method, and our own script averages over energy, so counts and shares are approximate.", "The remaining notes are on the crystal's structure and ground state.", "r²SCAN can give a metal moments that are too large, or that the real one lacks, and can choose the wrong order."], "caution": "The crystal's structure or ground state is in some doubt; see the notes after the results.", "structure": {"cell": {"a": 7.449, "b": 5.29, "c": 11.306}, "sites": [["La", "4c", 0.1247, 0.25, 0.2494], ["La", "4c", 0.1236, 0.25, 0.5838], ["Y", "4c", 0.1237, 0.25, 0.9222]], "relaxed_in": "r²SCAN", "starting_structure": "a calculated one from the Alexandria database"}, "values": {"filled_shells": null, "shares_at_the_fermi_level_percent": null}, "ground_state": {"method": "r²SCAN", "program": "our DFT code", "energy_above_hull_meV_per_atom": 19, "magnetic_order": "antiferromagnetic"}, "notes_on_the_results": {"notes": ["A run for this analysis departs from the ground state's: the energy differs by over 25 meV per atom and a moment differs by 0.19 μB. So one of the two isn't converged, or they are in different states. For that reason its figures, which follow, don't count as the crystal's values. Filled states per atom, of the shells that this analysis covers, with their centre, and in brackets their mean energies around the 10% and the 90% mark: La 5d, 2.4 electrons at −0.86 eV (−1.82 to −0.18); La 4f, 0.1 electrons at −0.48 eV (−1.26 to −0.06); Y 4d, 1.8 electrons at −0.75 eV (−1.55 to −0.14). Energies are from the Fermi level, and states are counted down to −12 eV, or −17 for La 5d and Y 4d. A shell may have gaps between its marks, and a little weight in a distant band can pull either one far out. The d shells of La and Y are wide enough to take in part of their neighbours' states, so their counts can be too high. The f shell of La is empty in the free atom, so what is counted in it is mixed in from other states, and depends much on the projection.", "A run for this analysis departs from the ground state's: the energy differs by over 25 meV per atom and a moment differs by 0.19 μB. So one of the two isn't converged, or they are in different states. For that reason its figures, which follow, don't count as the crystal's values. States at the Fermi level, per eV and per atom of each element: La 5d 0.983, La 4f 0.112 and Y 4d 1.011. So the states there are 56% La 5d, 6% La 4f, 29% Y 4d and 9% in other orbitals. The d shells of La and Y are wide enough to take in part of their neighbours' states, so their shares can be too high. The f shell of La is empty in the free atom, so its share depends much on the projection. All the states, of both spins, per eV and atom: 1.167 at the Fermi level. Below it they average 1.496 over 0.3 eV and 1.487 over 1.5 eV, and above it 1.605 and 1.708. Within 1.5 eV of the Fermi level, and averaged over about 0.1 eV, that density is highest (2.04) at +0.95 eV. It is lowest (0.95) at the lower end of that range.", "The remaining notes are on the crystal's structure and ground state.", "In its magnetic order, a distortion shifts atoms by up to 0.01 Å, which is averaged out in the structure that is given."]}, "run_times": {"this_property": ["Our DFT code, r²SCAN single point with density of states, 4 runs (24 atoms, 378-point k-mesh for the density of states, spin-polarised): from 9.8 min (80 k-points) to 17 min (175 k-points) on 16 vCPUs (Intel Xeon), summing to 52 min."]}}